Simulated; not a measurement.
{"formula": "MgNiO3", "space_group": "R-3", "property": "surface energy and band edges", "of": {"face": "(1 0 -1 4)", "terminations": ["2 O, with Ni at 0.15 Å beneath it as cut", "O, with O at 0.27 Å beneath it as cut"]}, "method": {"name": "r²SCAN+U (U = 2.4 eV on Ni) on a slab", "program": "dft"}, "notes": ["The cut breaks 11.4 Mg–O (1.99 to 2.16 Å) and 11.4 Ni–O (1.86 to 1.88 Å) bonds per nm², for the two new faces together.", "The slab's two sides differ, so its energy and stress are their means, and any pair of numbers is in the order of the terminations.", "With a U, the d or f electrons at a face may have several states, and no other was sought.", "The slab is bare and stoichiometric. A learned potential (PET-OMat) chose its cut.", "The remaining notes are on the crystal's structure and ground state.", "In a compound of low-spin Fe, Co or Ni without moments, the gap in r²SCAN+U can be too wide as well as too narrow."], "caution": "Some of these results are doubtful; see the notes after them.", "structure": {"cell": {"a": 4.879, "c": 13.52}, "sites": [["Mg", "6c", 0, 0, 0.1393], ["Ni", "6c", 0, 0, 0.3396], ["O", "18f", 0.0182, 0.3778, 0.923]], "relaxed_in": "r²SCAN+U (U = 2.4 eV on Ni)", "starting_structure": "a guess, made by putting other elements into another crystal's structure, and relaxing or resizing it with learned potentials", "slab": {"atoms": 60, "thickness_A": 15.8, "surface_cell": {"a": 4.88, "b": 7.21, "gamma": 90.0}}}, "values": {"mean_surface_energy_J_per_m2": null, "ionisation_energy_eV": null, "electron_affinity_eV": null}, "ground_state": {"method": "r²SCAN+U", "program": "dft", "energy_above_hull_meV_per_atom": 78, "magnetic_order": "none"}, "notes_on_the_results": {"notes": ["As cut, the slab has an electric field inside, from a polar cut or from charge that passes between its sides, and it wasn't relaxed. Another termination of this face needn't have one. Such a field tilts a slab's levels, and makes its energy depend on its thickness. So its figures are unreliable, and none is given as a value."], "on_the_method": {"known_error": "None applies, since it gives no value."}}, "run_times": {"this_property": ["The learned potential PET-OMat, first guess at the structure, which DFT may not use (10 atoms): 8 s on 4 vCPUs (Intel Xeon).", "The learned potential PET-OMat, screening and relaxations of candidate slabs, 3 runs (at most 128 atoms): from 51 s (1 face) to 5.1 min (14 faces) on 16 vCPUs, summing to 7.0 min.", "r²SCAN+U relaxation in a fixed cell, 6 runs (cell with vacuum): from 9 s (30 atoms, 16 k-points, 6 steps) to 32 s (60 atoms, 20 k-points, 4 steps) on 16 vCPUs (AMD EPYC), summing to 2.0 min.", "r²SCAN+U single point, 7 runs: from 8 s (30 atoms, 9 k-points, cell with vacuum) to 15 s (10 atoms, 312 k-points) on 4 vCPUs (AMD EPYC), summing to 79 s.", "r²SCAN+U single point, 9 runs: from 10 s (30 atoms, 20 k-points, cell with vacuum) to 3.8 min (60 atoms, 96 k-points, cell with vacuum) on 16 vCPUs (AMD EPYC), summing to 7.0 min.", "r²SCAN+U single point with band energies, 3 runs (cell with vacuum): from 25 s (50 atoms, 25 k-points, bands at 14 k-points) to 61 s (60 atoms, 24 k-points, bands at 29 k-points) on 16 vCPUs (AMD EPYC), summing to 2.4 min.", "r²SCAN+U single point with band energies, 2 runs (10 atoms, bands at 1 k-point): 6 s (100 k-points) and 6 s (98 k-points) on 4 vCPUs (AMD EPYC).", "HSE06 single point with band energies (10 atoms, 100 k-points, bands at 3 k-points): 41 s on 16 vCPUs (AMD EPYC).", "HSE06 single point, 3 runs (cell with vacuum): from 89 s (30 atoms, 9 k-points) to 18 min (40 atoms, 12 k-points) on 16 vCPUs (AMD EPYC), summing to 23 min.", "Together these used 11 vCPU-hours.", "These runs were for 4 cuts of its faces together."]}}